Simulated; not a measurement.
{"formula": "Bi4V2O11", "space_group": "P-1", "property": "orbital make-up of the electronic states", "method": {"name": "r²SCAN, with Löwdin's projections of the states", "program": "our DFT code", "known_error": "In our tests on 61 crystals, our DFT code and VASP agreed within 0.05 eV on a centre and 1 point on a share nine times in ten, but another choice of orbitals often changes a share by 10 to 60% of itself, and typically moves a centre by 0.1 eV, or by 0.3 for an early metal's d and 0.7 for a metal's p."}, "notes": ["Our DFT code projects the states on free atoms' orbitals, made orthogonal by Löwdin's method, and our own script averages over energy, so counts and shares are approximate.", "A shell's centre is the mean energy of the middle 80% of its filled states, over all its element's atoms, and its marks are the means around their 10% and 90% points. Its count includes its share of the bonds, so a formally empty shell has one too.", "What a shell has below the lowest energy that is counted, as in the 2s bands of N, O and F, is left out, so its count can be short.", "Energies are from the valence-band top, and states are counted down to −12 eV, or −17 for Bi 6s. A shell may have gaps between its marks, so its centre is a mean and needn't be a level. Weight in a distant band can pull a mark far out, and the centre too.", "The shares of the highest filled and the lowest empty state are means over any states that are degenerate with them. Those within 0.3 eV can differ, since a flatter band nearby can outweigh that state.", "The rest of the states lies in shells that aren't named, such as most elements' outer s, or in no orbital, as between the atoms. Most metals' empty p shells aren't projected on, so their neighbours' counts and shares take in part of that weight.", "These states are calculated without spin–orbit coupling, which would split Bi 6p."], "caution": "The crystal's structure or ground state is in some doubt; see the notes after the results.", "values": {"filled_shells": {"Bi 6s": {"electrons_per_atom": 1.8, "centre_eV": -8.03, "lower_mark_eV": -9.8, "upper_mark_eV": -0.6}, "Bi 6p": {"electrons_per_atom": 1.2, "centre_eV": -3.65, "lower_mark_eV": -4.9, "upper_mark_eV": -1.3}, "V 3d": {"electrons_per_atom": 2.9, "centre_eV": -3.69, "lower_mark_eV": -4.9, "upper_mark_eV": -1.8}, "O 2p": {"electrons_per_atom": 4.9, "centre_eV": -2.64, "lower_mark_eV": -4.9, "upper_mark_eV": -0.8}}, "shares_within_0.3_eV_of_the_valence_band_top_percent": {"O 2p": 75, "Bi 6s": 17, "Bi 6p": 5, "V 3d": 2, "the rest": 2}, "shares_within_0.3_eV_of_the_conduction_band_bottom_percent": {"V 3d": 66, "O 2p": 18, "Bi 6p": 11, "the rest": 4}, "shares_of_the_highest_filled_state_percent": {"O 2p": 76, "Bi 6s": 18, "Bi 6p": 3, "the rest": 2}, "shares_of_the_lowest_empty_state_percent": {"V 3d": 63, "Bi 6p": 19, "O 2p": 12, "the rest": 6}}, "structure": {"cell": {"a": 5.675, "b": 5.665, "c": 8.167, "alpha": 72.41, "beta": 86.84, "gamma": 85.68}, "sites": [["Bi", "2i", 0.2508, 0.4685, 0.6642], ["Bi", "2i", 0.2617, 0.085, 0.346], ["V", "2i", 0.2283, 0.7528, 0.0264], ["O", "1a", 0, 0, 0], ["O", "2i", 0.0168, 0.7629, 0.4939], ["O", "2i", 0.1142, 0.4876, 0.1516], ["O", "2i", 0.3386, 0.7291, 0.8324], ["O", "2i", 0.4376, 0.8053, 0.1438], ["O", "2i", 0.4877, 0.2574, 0.4879]], "relaxed_in": "r²SCAN", "starting_structure": "a calculated one from the Alexandria database"}, "ground_state": {"method": "r²SCAN", "program": "our DFT code", "energy_above_hull_meV_per_atom": 11, "magnetic_order": "none"}, "notes_on_the_results": {"notes": ["The remaining notes are on the crystal's structure and ground state.", "Such an estimate is often off by about 10 meV per atom. The estimate rests on a structure that a learned potential relaxed, and DFT didn't.", "Another structure of this formula, one from the Materials Project in space group P2_1/c, lies 5 meV per atom below the crystal.", "Without spin–orbit coupling, a wide gap in r²SCAN of an oxide of Bi is typically within about 10% of the measured edge of absorption."]}, "run_times": {"this_property": ["Our DFT code, r²SCAN single point with density of states (17 atoms, 100 k-points, 770-point k-mesh for the density of states): 47 s on 16 vCPUs (AMD EPYC)."]}}